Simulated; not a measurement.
{"formula": "SrPdAg3", "space_group": "P2_1/m", "property": "plasma frequency and Fermi velocity", "method": {"name": "r²SCAN", "program": "The DFT code and BoltzTraP2 26.3.1", "known_error": "In our tests on 28 metals, its plasma frequencies missed the measured ones by 13% in the median and were mostly too high, most of all in the magnets Fe and FeSn, at 1.7 and 2.6 times the measured."}, "notes": ["BoltzTraP2 interpolated the bands from 1984 irreducible k-points. The sums over the Fermi surface are at 300 K, without spin–orbit coupling. The plasma frequency is Drude's, unscreened. All electrons are taken to have one mean free path λ, which isn't calculated. Correlations that make electrons heavier are left out."], "values": {"plasma_frequency_eV": 4.13, "rms_fermi_velocity_1e5_m_per_s": 6.78, "resistivity_times_mean_free_path_1e-16_ohm_m2": 21.0, "lowest_plasma_frequency_eV": 3.96, "highest_plasma_frequency_eV": 4.38, "resistivity_times_mean_free_path_along_best_axis_1e-16_ohm_m2": 19.1, "resistivity_times_mean_free_path_along_worst_axis_1e-16_ohm_m2": 23.0}, "structure": {"cell": {"a": 5.52, "b": 5.658, "c": 7.249, "beta": 110.79}, "sites": [["Sr", "2e", 0.2086, 0.25, 0.1516], ["Pd", "2e", 0.6108, 0.25, 0.9698], ["Ag", "2e", 0.6743, 0.25, 0.6128], ["Ag", "4f", 0.2114, 0.0077, 0.6775]], "relaxed_in": "r²SCAN", "starting_structure": "a calculated one from the Alexandria database"}, "ground_state": {"method": "r²SCAN", "program": "dft", "energy_above_hull_meV_per_atom": 68, "magnetic_order": "none"}, "notes_on_the_results": {"notes": ["The plasma frequency is 4.38 eV at 7° from [10−1], 4.04 along b and 3.96 at 23° from the normal to the bc plane, with a root mean square of 4.13. On their own k-mesh, these sums have 0.30 states per eV and atom at the Fermi level.", "The resistivity times λ is 19.1 × 10⁻¹⁶ Ω m² at 13° from c, 21.2 along b and 23.0 at 13° from the normal to the bc plane, with a harmonic mean of 21.0."]}, "run_times": {"this_property": ["r²SCAN single point with band energies, 9 runs (10 atoms, 216 k-points): from 10 s (bands at 108 k-points) to 34 s (bands at 708 k-points) on 16 vCPUs, summing to 3.3 min.", "BoltzTraP2, band interpolation and Boltzmann transport, 4 runs (10 atoms): from 8 s (5 bands, 108 irreducible k-points) to 29 s (6 bands, 1,984 irreducible k-points) on 4 vCPUs (AMD EPYC), summing to 61 s.", "Together these used 57 vCPU-minutes."]}}